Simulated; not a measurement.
{"material": "amorphous Zr₀.₉Ta₀.₁O₂.₀₅ on GaN", "family": "amorphous insulators on GaN and silicon carbide", "design": {"channel": "GaN", "host": "Zr", "guest": "Ta", "share": 0.1, "nitrogen": 0}, "what": "one periodic stack of amorphous Zr₀.₉Ta₀.₁O₂.₀₅ and GaN(0001), with two interfaces", "formula": "Ga120Ta4Zr31H18N120O81", "method": "Quenched from the melt with the learned potential PET-MAD, and partly relaxed in r²SCAN with the channel's inner planes held. The barriers use this stack's line-up, HSE06 edges for the channel, and dielectric-dependent PBE0 edges for the vibrating glass. The channel is two mirrored halves, whose backs are capped with hydrogen and face each other across a gap.", "check_against_measurements": {"summary": "Barriers for holes were compared with 18 photoemission values from three groups, mostly of simple oxides on GaN. A change of insulator within one group's values was 0.63 eV off, against 1.03 eV for predicting no change, but among the metal oxides alone it was hardly better than predicting no change. Barriers for electrons failed the same check (1.6 eV off, no better than no change), and oxynitrides, the interface's own dipole and the other properties are unchecked.", "properties": {"barrier for holes": {"bar": "missed, with an error in a change of 0.63 eV, where 0.5 was allowed and predicting no change gives 1.03", "least_change_taken_as_resolved": "0.65 eV"}}, "failed": {"barrier for electrons": "an error in a change of 1.63 eV, against a bar of 0.50 and 1.60 for predicting no change"}}, "known_limit": "Against 12 measured cases on GaN and SiC, ten of this method's conduction edges were within about 0.8 eV, as often high as low. MgO's was about 3 eV too low, and that of an oxide of Al and Ti 1.5 eV too high. So a change in the barrier for electrons between insulators was no better than predicting none.", "caveats": ["By our own rule, a cell is partly crystallised if its cations' strongest Bragg peak is over half a perfect crystal's. Glassy ones have 0.15 to 0.4 of it, and some lie between.", "The hybrid's gaps of these glasses can miss those of real films by about 2 eV either way. Silica's is 9.9 eV against a measured 8.9 (Afanas'ev and Stesmans, 2000), and MgO's barriers on GaN are 2.3 eV for holes and 0.1 for electrons, against a measured 1.2 and 2.8 (Supardan and colleagues, 2019)."], "against_photoemission": "This very pair wasn't compared. In the check's ZrO₂ on GaN, the insulator's conduction edge over the channel's valence edge is 0.32 eV below one group's measured value, and the barrier for holes is 0.75 eV above one group's measured value. This design may miss by another amount.", "quench_ps": 13.8, "partly_crystallised": false, "strongest_bragg_peak_of_the_cations": 0.344, "barriers_ev": {"electrons": 1.56, "holes": 0.734}, "r2scan_gap_at_one_k_point_ev": 2.291, "largest_force_left_ev_angstrom": 0.362, "structure_from_learned_potential": {"lattice_angstrom": [[9.567, 5.524, 0.0], [-9.567, 5.524, 0.0], [0.0, 0.0, 46.595]], "sites_fractional": [["Ga", 0.001, 0.5084, 0.6037], ["Ga", 0.1689, 0.841, 0.6029], ["Ga", 0.9998, 0.0014, 0.5946], ["Ga", 0.169, 0.3386, 0.6019], ["Ga", 0.3332, 0.6676, 0.6027], ["Ga", 0.3352, 0.1684, 0.6017], ["Ga", 0.5019, 0.5057, 0.6006], ["Ga", 0.6641, 0.8359, 0.601], ["Ga", 0.4955, 0.9993, 0.6029], ["Ga", 0.6656, 0.3366, 0.6054], ["Ga", 0.8348, 0.6675, 0.5987], ["Ga", 0.8341, 0.1764, 0.6037], ["N", 0.1685, 0.6729, 0.5894], ["N", 0.3333, 0.003, 0.5877], ["N", 0.1676, 0.169, 0.5884], ["N", 0.3354, 0.5045, 0.5876], ["N", 0.4983, 0.8349, 0.5881], ["N", 0.5005, 0.3367, 0.5885], ["N", 0.6694, 0.6727, 0.5872], ["N", 0.8333, 0.0061, 0.5894], ["N", 0.6626, 0.1678, 0.5898], ["N", 0.8316, 0.4985, 0.5882], ["N", 0.0018, 0.8362, 0.5866], ["N", 0.0026, 0.3409, 0.5889], ["Ga", 0.1668, 0.6671, 0.5472], ["Ga", 0.3336, 0.0001, 0.5464], ["Ga", 0.1691, 0.169, 0.5457], ["Ga", 0.3339, 0.5012, 0.5462], ["Ga", 0.4988, 0.8334, 0.5465], ["Ga", 0.5012, 0.3339, 0.5468], ["Ga", 0.6666, 0.6672, 0.5457], ["Ga", 0.8315, 0.0011, 0.546], ["Ga", 0.6654, 0.167, 0.5475], ["Ga", 0.8328, 0.498, 0.5466], ["Ga", 0.001, 0.8324, 0.545], ["Ga", 0.0003, 0.3348, 0.5471], ["N", 0.0, 0.5, 0.5327], ["N", 0.1667, 0.8333, 0.5327], ["N", 0.0, 0.0, 0.5327], ["N", 0.1667, 0.3333, 0.5327], ["N", 0.3333, 0.6667, 0.5327], ["N", 0.3333, 0.1667, 0.5327], ["N", 0.5, 0.5, 0.5327], ["N", 0.6667, 0.8333, 0.5327], ["N", 0.5, 0.0, 0.5327], ["N", 0.6667, 0.3333, 0.5327], ["N", 0.8333, 0.6667, 0.5327], ["N", 0.8333, 0.1667, 0.5327], ["Ga", 0.0, 0.5, 0.4907], ["Ga", 0.1667, 0.8333, 0.4907], ["Ga", 0.0, 0.0, 0.4907], ["Ga", 0.1667, 0.3333, 0.4907], ["Ga", 0.3333, 0.6667, 0.4907], ["Ga", 0.3333, 0.1667, 0.4907], ["Ga", 0.5, 0.5, 0.4907], ["Ga", 0.6667, 0.8333, 0.4907], ["Ga", 0.5, 0.0, 0.4907], ["Ga", 0.6667, 0.3333, 0.4907], ["Ga", 0.8333, 0.6667, 0.4907], ["Ga", 0.8333, 0.1667, 0.4907], ["N", 0.1667, 0.6667, 0.4769], ["N", 0.3333, 1.0, 0.4769], ["N", 0.1667, 0.1667, 0.4769], ["N", 0.3333, 0.5, 0.4769], ["N", 0.5, 0.8333, 0.4769], ["N", 0.5, 0.3333, 0.4769], ["N", 0.6667, 0.6667, 0.4769], ["N", 0.8333, 1.0, 0.4769], ["N", 0.6667, 0.1667, 0.4769], ["N", 0.8333, 0.5, 0.4769], ["N", 0.0, 0.8333, 0.4769], ["N", 1.0, 0.3333, 0.4769], ["Ga", 0.1667, 0.6667, 0.4349], ["Ga", 0.3333, 1.0, 0.4349], ["Ga", 0.1667, 0.1667, 0.4349], ["Ga", 0.3333, 0.5, 0.4349], ["Ga", 0.5, 0.8333, 0.4349], ["Ga", 0.5, 0.3333, 0.4349], ["Ga", 0.6667, 0.6667, 0.4349], ["Ga", 0.8333, 1.0, 0.4349], ["Ga", 0.6667, 0.1667, 0.4349], ["Ga", 0.8333, 0.5, 0.4349], ["Ga", 0.0, 0.8333, 0.4349], ["Ga", 1.0, 0.3333, 0.4349], ["N", 0.0, 0.5, 0.4212], ["N", 0.1667, 0.8333, 0.4212], ["N", 0.0, 0.0, 0.4212], ["N", 0.1667, 0.3333, 0.4212], ["N", 0.3333, 0.6667, 0.4212], ["N", 0.3333, 0.1667, 0.4212], ["N", 0.5, 0.5, 0.4212], ["N", 0.6667, 0.8333, 0.4212], ["N", 0.5, 0.0, 0.4212], ["N", 0.6667, 0.3333, 0.4212], ["N", 0.8333, 0.6667, 0.4212], ["N", 0.8333, 0.1667, 0.4212], ["Ga", 0.0, 0.5, 0.3792], ["Ga", 0.1667, 0.8333, 0.3792], ["Ga", 0.0, 0.0, 0.3792], ["Ga", 0.1667, 0.3333, 0.3792], ["Ga", 0.3333, 0.6667, 0.3792], ["Ga", 0.3333, 0.1667, 0.3792], ["Ga", 0.5, 0.5, 0.3792], ["Ga", 0.6667, 0.8333, 0.3792], ["Ga", 0.5, 0.0, 0.3792], ["Ga", 0.6667, 0.3333, 0.3792], ["Ga", 0.8333, 0.6667, 0.3792], ["Ga", 0.8333, 0.1667, 0.3792], ["N", 0.1667, 0.6667, 0.3655], ["N", 0.3333, 1.0, 0.3655], ["N", 0.1667, 0.1667, 0.3655], ["N", 0.3333, 0.5, 0.3655], ["N", 0.5, 0.8333, 0.3655], ["N", 0.5, 0.3333, 0.3655], ["N", 0.6667, 0.6667, 0.3655], ["N", 0.8333, 1.0, 0.3655], ["N", 0.6667, 0.1667, 0.3655], ["N", 0.8333, 0.5, 0.3655], ["N", 0.0, 0.8333, 0.3655], ["N", 1.0, 0.3333, 0.3655], ["H", 0.3333, 1.0, 0.3436], ["H", 0.1667, 0.1667, 0.3436], ["H", 0.3333, 0.5, 0.3436], ["H", 0.5, 0.8333, 0.3436], ["H", 0.6667, 0.6667, 0.3436], ["H", 0.6667, 0.1667, 0.3436], ["H", 0.8333, 0.5, 0.3436], ["H", 0.0, 0.8333, 0.3436], ["H", 1.0, 0.3333, 0.3436], ["Ga", 0.9997, 0.4994, 0.9986], ["Ga", 0.1694, 0.8377, 0.9979], ["Ga", 0.9929, 0.9912, 0.0], ["Ga", 0.1618, 0.3242, 0.0012], ["Ga", 0.3255, 0.6576, 0.0018], ["Ga", 0.3348, 0.1666, 0.9997], ["Ga", 0.4942, 0.4964, 0.0006], ["Ga", 0.6642, 0.8293, 0.9983], ["Ga", 0.5002, 0.0025, 0.0008], ["Ga", 0.6695, 0.335, 0.9997], ["Ga", 0.8341, 0.6624, 0.0021], ["Ga", 0.8318, 0.1647, 0.9995], ["N", 0.1641, 0.6681, 0.013], ["N", 0.3349, 0.0013, 0.0141], ["N", 0.1632, 0.1578, 0.0135], ["N", 0.3276, 0.4933, 0.0149], ["N", 0.4967, 0.8298, 0.0125], ["N", 0.5018, 0.3335, 0.0138], ["N", 0.6637, 0.6637, 0.0132], ["N", 0.8277, 0.9959, 0.0136], ["N", 0.6669, 0.1678, 0.0136], ["N", 0.8339, 0.4965, 0.0145], ["N", 0.0011, 0.8309, 0.0139], ["N", 0.9984, 0.3322, 0.0134], ["Ga", 0.1656, 0.6672, 0.0552], ["Ga", 0.3333, 0.0, 0.0556], ["Ga", 0.1664, 0.1651, 0.0556], ["Ga", 0.3327, 0.499, 0.0563], ["Ga", 0.5002, 0.8332, 0.0552], ["Ga", 0.5006, 0.3332, 0.0556], ["Ga", 0.6662, 0.6666, 0.0555], ["Ga", 0.8325, 0.9995, 0.0554], ["Ga", 0.6671, 0.1673, 0.0556], ["Ga", 0.8335, 0.4991, 0.0559], ["Ga", 0.0011, 0.8336, 0.0556], ["Ga", 0.9996, 0.3336, 0.0553], ["N", 0.0, 0.5, 0.0695], ["N", 0.1667, 0.8333, 0.0695], ["N", 0.0, 0.0, 0.0695], ["N", 0.1667, 0.3333, 0.0695], ["N", 0.3333, 0.6667, 0.0695], ["N", 0.3333, 0.1667, 0.0695], ["N", 0.5, 0.5, 0.0695], ["N", 0.6667, 0.8333, 0.0695], ["N", 0.5, 0.0, 0.0695], ["N", 0.6667, 0.3333, 0.0695], ["N", 0.8333, 0.6667, 0.0695], ["N", 0.8333, 0.1667, 0.0695], ["Ga", 0.0, 0.5, 0.1115], ["Ga", 0.1667, 0.8333, 0.1115], ["Ga", 0.0, 0.0, 0.1115], ["Ga", 0.1667, 0.3333, 0.1115], ["Ga", 0.3333, 0.6667, 0.1115], ["Ga", 0.3333, 0.1667, 0.1115], ["Ga", 0.5, 0.5, 0.1115], ["Ga", 0.6667, 0.8333, 0.1115], ["Ga", 0.5, 0.0, 0.1115], ["Ga", 0.6667, 0.3333, 0.1115], ["Ga", 0.8333, 0.6667, 0.1115], ["Ga", 0.8333, 0.1667, 0.1115], ["N", 0.1667, 0.6667, 0.1252], ["N", 0.3333, 1.0, 0.1252], ["N", 0.1667, 0.1667, 0.1252], ["N", 0.3333, 0.5, 0.1252], ["N", 0.5, 0.8333, 0.1252], ["N", 0.5, 0.3333, 0.1252], ["N", 0.6667, 0.6667, 0.1252], ["N", 0.8333, 1.0, 0.1252], ["N", 0.6667, 0.1667, 0.1252], ["N", 0.8333, 0.5, 0.1252], ["N", 0.0, 0.8333, 0.1252], ["N", 1.0, 0.3333, 0.1252], ["Ga", 0.1667, 0.6667, 0.1672], ["Ga", 0.3333, 1.0, 0.1672], ["Ga", 0.1667, 0.1667, 0.1672], ["Ga", 0.3333, 0.5, 0.1672], ["Ga", 0.5, 0.8333, 0.1672], ["Ga", 0.5, 0.3333, 0.1672], ["Ga", 0.6667, 0.6667, 0.1672], ["Ga", 0.8333, 1.0, 0.1672], ["Ga", 0.6667, 0.1667, 0.1672], ["Ga", 0.8333, 0.5, 0.1672], ["Ga", 0.0, 0.8333, 0.1672], ["Ga", 1.0, 0.3333, 0.1672], ["N", 0.0, 0.5, 0.181], ["N", 0.1667, 0.8333, 0.181], ["N", 0.0, 0.0, 0.181], ["N", 0.1667, 0.3333, 0.181], ["N", 0.3333, 0.6667, 0.181], ["N", 0.3333, 0.1667, 0.181], ["N", 0.5, 0.5, 0.181], ["N", 0.6667, 0.8333, 0.181], ["N", 0.5, 0.0, 0.181], ["N", 0.6667, 0.3333, 0.181], ["N", 0.8333, 0.6667, 0.181], ["N", 0.8333, 0.1667, 0.181], ["Ga", 0.0, 0.5, 0.223], ["Ga", 0.1667, 0.8333, 0.223], ["Ga", 0.0, 0.0, 0.223], ["Ga", 0.1667, 0.3333, 0.223], ["Ga", 0.3333, 0.6667, 0.223], ["Ga", 0.3333, 0.1667, 0.223], ["Ga", 0.5, 0.5, 0.223], ["Ga", 0.6667, 0.8333, 0.223], ["Ga", 0.5, 0.0, 0.223], ["Ga", 0.6667, 0.3333, 0.223], ["Ga", 0.8333, 0.6667, 0.223], ["Ga", 0.8333, 0.1667, 0.223], ["N", 0.1667, 0.6667, 0.2367], ["N", 0.3333, 1.0, 0.2367], ["N", 0.1667, 0.1667, 0.2367], ["N", 0.3333, 0.5, 0.2367], ["N", 0.5, 0.8333, 0.2367], ["N", 0.5, 0.3333, 0.2367], ["N", 0.6667, 0.6667, 0.2367], ["N", 0.8333, 1.0, 0.2367], ["N", 0.6667, 0.1667, 0.2367], ["N", 0.8333, 0.5, 0.2367], ["N", 0.0, 0.8333, 0.2367], ["N", 1.0, 0.3333, 0.2367], ["H", 0.3333, 1.0, 0.2586], ["H", 0.1667, 0.1667, 0.2586], ["H", 0.3333, 0.5, 0.2586], ["H", 0.5, 0.8333, 0.2586], ["H", 0.6667, 0.6667, 0.2586], ["H", 0.6667, 0.1667, 0.2586], ["H", 0.8333, 0.5, 0.2586], ["H", 0.0, 0.8333, 0.2586], ["H", 1.0, 0.3333, 0.2586], ["Zr", 0.7008, 0.6868, 0.662], ["O", 0.6708, 0.7499, 0.7467], ["O", 0.9959, 0.5126, 0.9595], ["O", 0.0551, 0.5504, 0.81], ["Zr", 0.5225, 0.3553, 0.9356], ["O", 0.1898, 0.8041, 0.6909], ["O", 0.3685, 0.1861, 0.9605], ["Zr", 0.5284, 0.5653, 0.8815], ["Zr", 0.4864, 0.3422, 0.6658], ["O", 0.962, 0.738, 0.9137], ["O", 0.6418, 0.8032, 0.9575], ["O", 0.3701, 0.4252, 0.6921], ["O", 0.202, 0.3518, 0.6398], ["O", 0.6185, 0.7613, 0.693], ["O", 0.842, 0.1738, 0.8541], ["O", 0.4968, 0.1739, 0.9166], ["Zr", 0.8708, 0.3571, 0.6696], ["O", 0.6675, 0.2619, 0.8168], ["O", 0.6583, 0.5582, 0.8544], ["O", 0.2212, 0.3884, 0.8032], ["O", 0.6706, 0.5671, 0.9177], ["O", 0.8784, 0.7956, 0.6883], ["O", 0.4694, 0.9569, 0.6955], ["O", 0.6369, 0.5204, 0.6923], ["O", 0.603, 0.9913, 0.7929], ["O", 0.8708, 0.9406, 0.9075], ["Zr", 0.7853, 0.7336, 0.8342], ["O", 0.3795, 0.5855, 0.8579], ["Zr", 0.8102, 0.8869, 0.7213], ["O", 0.9338, 0.1618, 0.7956], ["O", 0.3967, 0.3951, 0.9077], ["O", 0.8842, 0.5343, 0.6935], ["O", 0.1587, 0.0939, 0.9197], ["Zr", 0.2372, 0.4758, 0.6722], ["Zr", 0.2217, 0.5453, 0.8262], ["O", 0.2957, 0.9731, 0.7387], ["Zr", 0.5117, 0.5776, 0.7214], ["O", 0.4274, 0.6571, 0.9113], ["Zr", 0.0024, 0.7093, 0.6697], ["O", 0.5988, 0.9563, 0.9099], ["O", 0.2032, 0.8875, 0.96], ["Ta", 0.9941, 0.1676, 0.83], ["O", 0.4046, 0.5703, 0.7571], ["Ta", 0.5574, 0.0698, 0.8219], ["O", 0.3729, 0.703, 0.8037], ["O", 0.6697, 0.7623, 0.8069], ["O", 0.9957, 0.9452, 0.7407], ["Ta", 0.176, 0.9624, 0.8323], ["O", 0.5175, 0.005, 0.9604], ["O", 0.6278, 0.2455, 0.7536], ["Zr", 0.9654, 0.3451, 0.8855], ["Ta", 0.1851, 0.0513, 0.7314], ["Zr", 0.1039, 0.7559, 0.8831], ["O", 0.1065, 0.8556, 0.7979], ["Zr", 0.8809, 0.5332, 0.9314], ["O", 0.4534, 0.9556, 0.6417], ["Zr", 0.4652, 0.8174, 0.9413], ["O", 0.8769, 0.9676, 0.8442], ["O", 0.1562, 0.8695, 0.6413], ["O", 0.6848, 0.3498, 0.9587], ["O", 0.8262, 0.1615, 0.9601], ["O", 0.0501, 0.3941, 0.6872], ["Zr", 0.29, 0.0264, 0.9292], ["O", 0.8386, 0.2112, 0.6415], ["Zr", 0.8062, 0.7799, 0.9351], ["Zr", 0.7598, 0.988, 0.8775], ["O", 0.3524, 0.6663, 0.6991], ["Zr", 0.4156, 0.7771, 0.8757], ["O", 0.0028, 0.7922, 0.849], ["O", 0.8347, 0.5104, 0.7568], ["O", 0.7876, 0.3425, 0.9087], ["O", 0.6364, 0.776, 0.8731], ["O", 0.9957, 0.5412, 0.6429], ["Zr", 0.7147, 0.4191, 0.7228], ["O", 0.0199, 0.5481, 0.8951], ["O", 0.489, 0.3757, 0.8015], ["O", 0.4536, 0.4653, 0.9615], ["O", 0.1345, 0.6734, 0.7512], ["O", 0.3202, 0.6348, 0.9617], ["O", 0.9463, 0.9634, 0.9612], ["O", 0.8105, 0.6022, 0.805], ["O", 0.2326, 0.9651, 0.8721], ["Zr", 0.01, 0.1315, 0.9326], ["O", 0.5584, 0.9654, 0.8545], ["Zr", 0.293, 0.4621, 0.9357], ["O", 0.185, 0.0571, 0.6921], ["Zr", 0.0079, 0.653, 0.784], ["O", 0.1523, 0.2985, 0.9618], ["O", 0.6488, 0.8254, 0.6409], ["Zr", 0.3524, 0.3838, 0.7765], ["O", 0.3143, 0.8295, 0.9095], ["O", 0.7617, 0.0363, 0.7232], ["O", 0.5342, 0.5241, 0.6398], ["O", 0.8556, 0.6954, 0.6376], ["O", 0.0842, 0.3588, 0.8502], ["Zr", 0.4855, 0.8165, 0.6677], ["Zr", 0.6105, 0.0819, 0.7292], ["O", 0.8395, 0.6575, 0.9629], ["Zr", 0.2923, 0.7842, 0.7271], ["O", 0.1419, 0.1085, 0.8277], ["Zr", 0.5389, 0.7796, 0.7803], ["O", 0.1154, 0.3469, 0.9106], ["O", 0.3561, 0.1681, 0.6411], ["O", 0.5603, 0.4497, 0.7455], ["O", 0.8579, 0.1563, 0.9074], ["O", 0.732, 0.2587, 0.7027], ["O", 0.2335, 0.7133, 0.8559], ["O", 0.2532, 0.2241, 0.7491], ["O", 0.4666, 0.1996, 0.6931], ["Zr", 0.3289, 0.0093, 0.6714], ["O", 0.6632, 0.3529, 0.6449], ["Zr", 0.669, 0.4048, 0.7887], ["Zr", 0.6854, 0.1583, 0.9313], ["O", 0.4844, 0.8733, 0.7463], ["O", 0.3714, 0.0289, 0.8197], ["O", 0.3373, 0.6568, 0.643]]}, "structure_after_r2scan": {"lattice_angstrom": [[9.567, 5.524, 0.0], [-9.567, 5.524, 0.0], [0.0, 0.0, 46.595]], "sites_fractional": [["Ga", 0.0044, 0.5083, 0.6034], ["Ga", 0.1715, 0.8411, 0.603], ["Ga", 0.0023, 0.0015, 0.5953], ["Ga", 0.1711, 0.3384, 0.6019], ["Ga", 0.3362, 0.6671, 0.6025], ["Ga", 0.3375, 0.1683, 0.602], ["Ga", 0.5038, 0.5047, 0.6008], ["Ga", 0.6667, 0.8359, 0.6012], ["Ga", 0.4975, 0.9985, 0.6033], ["Ga", 0.6692, 0.336, 0.6046], ["Ga", 0.8374, 0.6674, 0.5989], ["Ga", 0.837, 0.1754, 0.6035], ["N", 0.1716, 0.6734, 0.5893], ["N", 0.3359, 0.0031, 0.5879], ["N", 0.17, 0.1689, 0.5885], ["N", 0.338, 0.504, 0.5874], ["N", 0.501, 0.8349, 0.5881], ["N", 0.503, 0.3362, 0.5885], ["N", 0.6716, 0.6723, 0.5873], ["N", 0.8356, 0.0054, 0.5891], ["N", 0.6652, 0.1668, 0.5897], ["N", 0.835, 0.4991, 0.5881], ["N", 0.0043, 0.8364, 0.5868], ["N", 0.005, 0.3409, 0.5887], ["Ga", 0.1673, 0.6673, 0.5472], ["Ga", 0.334, 0.0001, 0.5466], ["Ga", 0.1693, 0.169, 0.5459], ["Ga", 0.3342, 0.5011, 0.5462], ["Ga", 0.4992, 0.8335, 0.5466], ["Ga", 0.5013, 0.3338, 0.5468], ["Ga", 0.6667, 0.6672, 0.5459], ["Ga", 0.8318, 0.001, 0.5461], ["Ga", 0.6656, 0.1667, 0.5476], ["Ga", 0.8332, 0.4982, 0.5465], ["Ga", 0.0012, 0.8326, 0.5452], ["Ga", 0.0007, 0.335, 0.547], ["N", 0.0, 0.5, 0.5327], ["N", 0.1667, 0.8333, 0.5327], ["N", 0.0, 0.0, 0.5327], ["N", 0.1667, 0.3333, 0.5327], ["N", 0.3333, 0.6667, 0.5327], ["N", 0.3333, 0.1667, 0.5327], ["N", 0.5, 0.5, 0.5327], ["N", 0.6667, 0.8333, 0.5327], ["N", 0.5, 0.0, 0.5327], ["N", 0.6667, 0.3333, 0.5327], ["N", 0.8333, 0.6667, 0.5327], ["N", 0.8333, 0.1667, 0.5327], ["Ga", 0.0, 0.5, 0.4907], ["Ga", 0.1667, 0.8333, 0.4907], ["Ga", 0.0, 0.0, 0.4907], ["Ga", 0.1667, 0.3333, 0.4907], ["Ga", 0.3333, 0.6667, 0.4907], ["Ga", 0.3333, 0.1667, 0.4907], ["Ga", 0.5, 0.5, 0.4907], ["Ga", 0.6667, 0.8333, 0.4907], ["Ga", 0.5, 0.0, 0.4907], ["Ga", 0.6667, 0.3333, 0.4907], ["Ga", 0.8333, 0.6667, 0.4907], ["Ga", 0.8333, 0.1667, 0.4907], ["N", 0.1667, 0.6667, 0.4769], ["N", 0.3333, 1.0, 0.4769], ["N", 0.1667, 0.1667, 0.4769], ["N", 0.3333, 0.5, 0.4769], ["N", 0.5, 0.8333, 0.4769], ["N", 0.5, 0.3333, 0.4769], ["N", 0.6667, 0.6667, 0.4769], ["N", 0.8333, 1.0, 0.4769], ["N", 0.6667, 0.1667, 0.4769], ["N", 0.8333, 0.5, 0.4769], ["N", 0.0, 0.8333, 0.4769], ["N", 1.0, 0.3333, 0.4769], ["Ga", 0.1667, 0.6667, 0.4349], ["Ga", 0.3333, 1.0, 0.4349], ["Ga", 0.1667, 0.1667, 0.4349], ["Ga", 0.3333, 0.5, 0.4349], ["Ga", 0.5, 0.8333, 0.4349], ["Ga", 0.5, 0.3333, 0.4349], ["Ga", 0.6667, 0.6667, 0.4349], ["Ga", 0.8333, 1.0, 0.4349], ["Ga", 0.6667, 0.1667, 0.4349], ["Ga", 0.8333, 0.5, 0.4349], ["Ga", 0.0, 0.8333, 0.4349], ["Ga", 1.0, 0.3333, 0.4349], ["N", 0.0, 0.5, 0.4212], ["N", 0.1667, 0.8333, 0.4212], ["N", 0.0, 0.0, 0.4212], ["N", 0.1667, 0.3333, 0.4212], ["N", 0.3333, 0.6667, 0.4212], ["N", 0.3333, 0.1667, 0.4212], ["N", 0.5, 0.5, 0.4212], ["N", 0.6667, 0.8333, 0.4212], ["N", 0.5, 0.0, 0.4212], ["N", 0.6667, 0.3333, 0.4212], ["N", 0.8333, 0.6667, 0.4212], ["N", 0.8333, 0.1667, 0.4212], ["Ga", 0.0, 0.5, 0.3792], ["Ga", 0.1667, 0.8333, 0.3792], ["Ga", 0.0, 0.0, 0.3792], ["Ga", 0.1667, 0.3333, 0.3792], ["Ga", 0.3333, 0.6667, 0.3792], ["Ga", 0.3333, 0.1667, 0.3792], ["Ga", 0.5, 0.5, 0.3792], ["Ga", 0.6667, 0.8333, 0.3792], ["Ga", 0.5, 0.0, 0.3792], ["Ga", 0.6667, 0.3333, 0.3792], ["Ga", 0.8333, 0.6667, 0.3792], ["Ga", 0.8333, 0.1667, 0.3792], ["N", 0.1667, 0.6667, 0.3655], ["N", 0.3333, 1.0, 0.3655], ["N", 0.1667, 0.1667, 0.3655], ["N", 0.3333, 0.5, 0.3655], ["N", 0.5, 0.8333, 0.3655], ["N", 0.5, 0.3333, 0.3655], ["N", 0.6667, 0.6667, 0.3655], ["N", 0.8333, 1.0, 0.3655], ["N", 0.6667, 0.1667, 0.3655], ["N", 0.8333, 0.5, 0.3655], ["N", 0.0, 0.8333, 0.3655], ["N", 1.0, 0.3333, 0.3655], ["H", 0.3333, 1.0, 0.3436], ["H", 0.1667, 0.1667, 0.3436], ["H", 0.3333, 0.5, 0.3436], ["H", 0.5, 0.8333, 0.3436], ["H", 0.6667, 0.6667, 0.3436], ["H", 0.6667, 0.1667, 0.3436], ["H", 0.8333, 0.5, 0.3436], ["H", 0.0, 0.8333, 0.3436], ["H", 1.0, 0.3333, 0.3436], ["Ga", 0.9983, 0.4981, 0.9993], ["Ga", 0.1679, 0.8375, 0.9978], ["Ga", 0.9921, 0.9906, 0.0003], ["Ga", 0.1604, 0.3233, 0.0015], ["Ga", 0.3233, 0.6556, 0.0022], ["Ga", 0.3333, 0.1653, 0.9995], ["Ga", 0.4925, 0.4947, 0.0007], ["Ga", 0.6648, 0.8283, 0.9994], ["Ga", 0.4988, 0.0012, 0.0012], ["Ga", 0.6679, 0.3344, 0.9999], ["Ga", 0.833, 0.6612, 0.0026], ["Ga", 0.8303, 0.1639, 0.9996], ["N", 0.1629, 0.6679, 0.0132], ["N", 0.3336, 0.0003, 0.0141], ["N", 0.1625, 0.157, 0.0136], ["N", 0.3265, 0.4919, 0.0151], ["N", 0.4958, 0.8282, 0.0127], ["N", 0.5002, 0.3321, 0.0139], ["N", 0.6625, 0.6618, 0.0136], ["N", 0.8275, 0.996, 0.014], ["N", 0.6658, 0.1672, 0.0138], ["N", 0.8327, 0.4953, 0.0148], ["N", 1.0, 0.8301, 0.0141], ["N", 0.997, 0.3308, 0.0137], ["Ga", 0.1654, 0.6674, 0.0552], ["Ga", 0.3329, 1.0, 0.0556], ["Ga", 0.1664, 0.1649, 0.0555], ["Ga", 0.3325, 0.4987, 0.0564], ["Ga", 0.4999, 0.8329, 0.0553], ["Ga", 0.5003, 0.3329, 0.0555], ["Ga", 0.6659, 0.6662, 0.0556], ["Ga", 0.8325, 0.9997, 0.0556], ["Ga", 0.667, 0.1673, 0.0556], ["Ga", 0.8333, 0.4988, 0.0561], ["Ga", 0.0011, 0.8335, 0.0557], ["Ga", 0.9994, 0.3333, 0.0555], ["N", 0.0, 0.5, 0.0695], ["N", 0.1667, 0.8333, 0.0695], ["N", 0.0, 0.0, 0.0695], ["N", 0.1667, 0.3333, 0.0695], ["N", 0.3333, 0.6667, 0.0695], ["N", 0.3333, 0.1667, 0.0695], ["N", 0.5, 0.5, 0.0695], ["N", 0.6667, 0.8333, 0.0695], ["N", 0.5, 0.0, 0.0695], ["N", 0.6667, 0.3333, 0.0695], ["N", 0.8333, 0.6667, 0.0695], ["N", 0.8333, 0.1667, 0.0695], ["Ga", 0.0, 0.5, 0.1115], ["Ga", 0.1667, 0.8333, 0.1115], ["Ga", 0.0, 0.0, 0.1115], ["Ga", 0.1667, 0.3333, 0.1115], ["Ga", 0.3333, 0.6667, 0.1115], ["Ga", 0.3333, 0.1667, 0.1115], ["Ga", 0.5, 0.5, 0.1115], ["Ga", 0.6667, 0.8333, 0.1115], ["Ga", 0.5, 0.0, 0.1115], ["Ga", 0.6667, 0.3333, 0.1115], ["Ga", 0.8333, 0.6667, 0.1115], ["Ga", 0.8333, 0.1667, 0.1115], ["N", 0.1667, 0.6667, 0.1252], ["N", 0.3333, 1.0, 0.1252], ["N", 0.1667, 0.1667, 0.1252], ["N", 0.3333, 0.5, 0.1252], ["N", 0.5, 0.8333, 0.1252], ["N", 0.5, 0.3333, 0.1252], ["N", 0.6667, 0.6667, 0.1252], ["N", 0.8333, 1.0, 0.1252], ["N", 0.6667, 0.1667, 0.1252], ["N", 0.8333, 0.5, 0.1252], ["N", 0.0, 0.8333, 0.1252], ["N", 1.0, 0.3333, 0.1252], ["Ga", 0.1667, 0.6667, 0.1672], ["Ga", 0.3333, 1.0, 0.1672], ["Ga", 0.1667, 0.1667, 0.1672], ["Ga", 0.3333, 0.5, 0.1672], ["Ga", 0.5, 0.8333, 0.1672], ["Ga", 0.5, 0.3333, 0.1672], ["Ga", 0.6667, 0.6667, 0.1672], ["Ga", 0.8333, 1.0, 0.1672], ["Ga", 0.6667, 0.1667, 0.1672], ["Ga", 0.8333, 0.5, 0.1672], ["Ga", 0.0, 0.8333, 0.1672], ["Ga", 1.0, 0.3333, 0.1672], ["N", 0.0, 0.5, 0.181], ["N", 0.1667, 0.8333, 0.181], ["N", 0.0, 0.0, 0.181], ["N", 0.1667, 0.3333, 0.181], ["N", 0.3333, 0.6667, 0.181], ["N", 0.3333, 0.1667, 0.181], ["N", 0.5, 0.5, 0.181], ["N", 0.6667, 0.8333, 0.181], ["N", 0.5, 0.0, 0.181], ["N", 0.6667, 0.3333, 0.181], ["N", 0.8333, 0.6667, 0.181], ["N", 0.8333, 0.1667, 0.181], ["Ga", 0.0, 0.5, 0.223], ["Ga", 0.1667, 0.8333, 0.223], ["Ga", 0.0, 0.0, 0.223], ["Ga", 0.1667, 0.3333, 0.223], ["Ga", 0.3333, 0.6667, 0.223], ["Ga", 0.3333, 0.1667, 0.223], ["Ga", 0.5, 0.5, 0.223], ["Ga", 0.6667, 0.8333, 0.223], ["Ga", 0.5, 0.0, 0.223], ["Ga", 0.6667, 0.3333, 0.223], ["Ga", 0.8333, 0.6667, 0.223], ["Ga", 0.8333, 0.1667, 0.223], ["N", 0.1667, 0.6667, 0.2367], ["N", 0.3333, 1.0, 0.2367], ["N", 0.1667, 0.1667, 0.2367], ["N", 0.3333, 0.5, 0.2367], ["N", 0.5, 0.8333, 0.2367], ["N", 0.5, 0.3333, 0.2367], ["N", 0.6667, 0.6667, 0.2367], ["N", 0.8333, 1.0, 0.2367], ["N", 0.6667, 0.1667, 0.2367], ["N", 0.8333, 0.5, 0.2367], ["N", 0.0, 0.8333, 0.2367], ["N", 1.0, 0.3333, 0.2367], ["H", 0.3333, 1.0, 0.2586], ["H", 0.1667, 0.1667, 0.2586], ["H", 0.3333, 0.5, 0.2586], ["H", 0.5, 0.8333, 0.2586], ["H", 0.6667, 0.6667, 0.2586], ["H", 0.6667, 0.1667, 0.2586], ["H", 0.8333, 0.5, 0.2586], ["H", 0.0, 0.8333, 0.2586], ["H", 1.0, 0.3333, 0.2586], ["Zr", 0.7044, 0.6848, 0.6616], ["O", 0.6771, 0.7449, 0.7467], ["O", 0.9913, 0.5047, 0.9603], ["O", 0.0658, 0.5554, 0.8109], ["Zr", 0.5162, 0.3503, 0.9358], ["O", 0.1881, 0.8124, 0.6924], ["O", 0.3651, 0.1823, 0.9605], ["Zr", 0.5299, 0.5675, 0.8827], ["Zr", 0.5016, 0.3401, 0.6653], ["O", 0.961, 0.7335, 0.9151], ["O", 0.6416, 0.7986, 0.959], ["O", 0.3848, 0.4266, 0.6913], ["O", 0.2045, 0.352, 0.6396], ["O", 0.6163, 0.7477, 0.6932], ["O", 0.8415, 0.1709, 0.8538], ["O", 0.491, 0.1671, 0.9171], ["Zr", 0.8871, 0.3548, 0.669], ["O", 0.6484, 0.2457, 0.8135], ["O", 0.6656, 0.5704, 0.8554], ["O", 0.1755, 0.3402, 0.808], ["O", 0.6672, 0.5676, 0.9183], ["O", 0.8822, 0.7923, 0.6884], ["O", 0.4686, 0.9533, 0.6954], ["O", 0.6533, 0.5146, 0.691], ["O", 0.5595, 0.9411, 0.7981], ["O", 0.8645, 0.9368, 0.9083], ["Zr", 0.7943, 0.731, 0.8324], ["O", 0.3716, 0.5794, 0.8611], ["Zr", 0.8188, 0.8844, 0.7213], ["O", 0.9075, 0.1366, 0.7962], ["O", 0.3937, 0.3925, 0.908], ["O", 0.9031, 0.5336, 0.6938], ["O", 0.1525, 0.0957, 0.9212], ["Zr", 0.2484, 0.4752, 0.6725], ["Zr", 0.2164, 0.5337, 0.8302], ["O", 0.3017, 0.9789, 0.7402], ["Zr", 0.5289, 0.5628, 0.7215], ["O", 0.4281, 0.6537, 0.9133], ["Zr", 0.0082, 0.7088, 0.6696], ["O", 0.5921, 0.9492, 0.9115], ["O", 0.1965, 0.8863, 0.9599], ["Ta", 0.9938, 0.1695, 0.8286], ["O", 0.4024, 0.5573, 0.7518], ["Ta", 0.542, 0.0565, 0.8231], ["O", 0.3738, 0.608, 0.8011], ["O", 0.6775, 0.762, 0.8053], ["O", 0.005, 0.9535, 0.741], ["Ta", 0.1655, 0.9542, 0.8355], ["O", 0.515, 0.9996, 0.9613], ["O", 0.6372, 0.2382, 0.7519], ["Zr", 0.9542, 0.3379, 0.8866], ["Ta", 0.1969, 0.0642, 0.7333], ["Zr", 0.1051, 0.7461, 0.8852], ["O", 0.0869, 0.8484, 0.8007], ["Zr", 0.8762, 0.5271, 0.9327], ["O", 0.4573, 0.9543, 0.6419], ["Zr", 0.4721, 0.8114, 0.9434], ["O", 0.876, 0.9614, 0.8452], ["O", 0.1603, 0.868, 0.6415], ["O", 0.6797, 0.3479, 0.9592], ["O", 0.8214, 0.1565, 0.9603], ["O", 0.0604, 0.386, 0.6878], ["Zr", 0.2801, 0.0219, 0.9283], ["O", 0.8493, 0.2061, 0.6414], ["Zr", 0.8097, 0.777, 0.9354], ["Zr", 0.7589, 0.9841, 0.8768], ["O", 0.3442, 0.6707, 0.6969], ["Zr", 0.4175, 0.7787, 0.8781], ["O", 0.9988, 0.7793, 0.8517], ["O", 0.8491, 0.5003, 0.7575], ["O", 0.7788, 0.3378, 0.9094], ["O", 0.6198, 0.7765, 0.8738], ["O", 0.0046, 0.5393, 0.6427], ["Zr", 0.7377, 0.4178, 0.7222], ["O", 0.0158, 0.5414, 0.8969], ["O", 0.4881, 0.3915, 0.7995], ["O", 0.4486, 0.4599, 0.9619], ["O", 0.151, 0.681, 0.7538], ["O", 0.3167, 0.6302, 0.9625], ["O", 0.9423, 0.9599, 0.9619], ["O", 0.8074, 0.59, 0.8046], ["O", 0.2198, 0.9613, 0.8762], ["Zr", 0.0003, 0.1289, 0.9334], ["O", 0.5563, 0.9741, 0.8576], ["Zr", 0.2866, 0.457, 0.9357], ["O", 0.1983, 0.0702, 0.6939], ["Zr", 0.0104, 0.6498, 0.7846], ["O", 0.1472, 0.2964, 0.9624], ["O", 0.6554, 0.8254, 0.641], ["Zr", 0.3327, 0.3967, 0.7815], ["O", 0.3052, 0.8188, 0.9098], ["O", 0.7644, 0.0281, 0.7213], ["O", 0.5392, 0.5212, 0.6397], ["O", 0.8605, 0.6934, 0.6377], ["O", 0.0773, 0.3612, 0.8525], ["Zr", 0.4884, 0.8139, 0.6677], ["Zr", 0.6164, 0.0795, 0.7271], ["O", 0.8363, 0.6515, 0.9637], ["Zr", 0.2984, 0.7885, 0.7273], ["O", 0.1356, 0.1009, 0.8306], ["Zr", 0.5378, 0.7574, 0.7788], ["O", 0.1057, 0.3411, 0.9118], ["O", 0.3612, 0.1681, 0.6412], ["O", 0.5933, 0.4523, 0.7451], ["O", 0.8468, 0.1497, 0.9077], ["O", 0.7445, 0.2553, 0.7011], ["O", 0.24, 0.7172, 0.8551], ["O", 0.2647, 0.2363, 0.7521], ["O", 0.4763, 0.1962, 0.6927], ["Zr", 0.33, 0.0094, 0.6719], ["O", 0.6721, 0.3498, 0.6441], ["Zr", 0.6624, 0.3991, 0.7863], ["Zr", 0.6757, 0.1507, 0.9316], ["O", 0.4904, 0.8699, 0.7463], ["O", 0.357, 0.0155, 0.8228], ["O", 0.3467, 0.6552, 0.6422]]}, "definitions": "The barrier for holes is the channel's valence edge less the insulator's, and that for electrons is the insulator's conduction edge less the channel's. By our own rule, the glass's valence edge passes over one filled level for every 20 anions, which in oxides usually puts it 0.2 to 0.7 eV under the highest, and with nitrogen can put it further. Its conduction edge passes over up to as many empty levels that are spread over fewer than ten atoms.", "run_times": ["r²SCAN and HSE06 on the channel's crystal (4 atoms): 11 s on 16 vCPUs (Intel Xeon).", "melt, quench and vibrations of the glass with PET-MAD, 6 runs (107 atoms): 2,308 to 2,404 s each on 4 vCPUs (AMD EPYC).", "r²SCAN relaxation of the glass in the DFT code, 6 runs (107 atoms): 113 to 614 s each on 16 vCPUs (AMD EPYC, Intel Xeon).", "levels of the glass in the DFT code, once with HSE06 and twice with dielectric-dependent PBE0, 6 runs (107 atoms): 336 to 632 s each on 16 vCPUs (AMD EPYC, Intel Xeon).", "melt and quench of the insulator on the channel with PET-MAD, 10 runs (284 atoms): 1,248 to 1,558 s each on 16 vCPUs (AMD EPYC, Intel Xeon).", "r²SCAN relaxation of the stack in the DFT code, 10 runs (374 atoms): 373 to 942 s each on 16 vCPUs (AMD EPYC, Intel Xeon)."]}